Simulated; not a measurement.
{"formula": "Ba2MgC6O6N6", "space_group": "R-3", "property": "point defect", "of": {"defect": "interstitial H"}, "method": {"name": "r²SCAN supercell at one k-point, searched from several starting structures in PBEsol, corrected for its size, and set against HSE06's band edges", "program": "VASP 6.6.1, with our DFT code for the band edges and the permittivity, and pydefect 0.10.1 for the correction", "known_error": "Hydrogen's levels were 0.07 eV from measured ones on average in eight semiconductors, though in wide gaps it came out deep where a shallow state is also seen; formation energies were 0.5 eV off for Schottky and Frenkel pairs, nearly all in halides, and a like calculation of neutral oxygen vacancies was 0.8 eV off."}, "notes": ["Charges from +1 to −1 were calculated, in a supercell of 84 atoms whose images lie 9.9 Å apart. There, at one mean-value k-point, away from Γ, VASP relaxed ten defect structures with PBEsol, and then, with r²SCAN, the best at each charge that the defect held. A relaxation stops, often at its first step in the second functional, once it is predicted to gain under 4 meV more in the first or 8 meV in the second, and that gain is counted. One that runs out of steps may have up to 50 meV left. The size correction (after Kumagai and Oba) uses a static permittivity of 6.9 to 8.7 by axis.", "Only its likeliest places were calculated, so a lower one may have been missed. Only the nearest neighbours are listed, so longer bonds may be left out. HSE06 often makes so wide a gap too narrow, by a few tenths of an eV or, in the widest, by over 2 eV, so levels may lie further from one edge or both than is given, and one just inside the true gap may be missed. The edges' error also passes into the formation energies of charged states, and of those with a shallow or localised carrier.", "The remaining notes are on the crystal's structure and ground state.", "The gap in r²SCAN is typically 20 to 30% too narrow, by our tests."], "values": {"host_band_gap_eV": 5.69, "stable_charges": [1, -1], "transition_levels": [{"charges": "+1/-1", "above_valence_band_eV": 3.79, "below_conduction_band_eV": 1.9}], "formation_energy_with_fermi_level_at_valence_band_top_eV": {"+1": -1.73, "0": 2.64, "-1": 5.85}, "formation_energy_with_fermi_level_in_mid_gap_eV": 1.12, "growth_for_these_energies": {"favours_the_defect": "most", "chemical_potentials_from_elements_at_0_K_eV": {"H": -0.71}, "in_equilibrium_with": ["H₂ gas at 1000 K and 1 bar"]}}, "structure": {"cell": {"a": 6.986, "c": 16.975}, "sites": [["Ba", "6c", 0, 0, 0.216], ["Mg", "3a", 0, 0, 0], ["C", "18f", 0.0583, 0.2121, 0.5896], ["O", "18f", 0.0265, 0.7772, 0.0778], ["N", "18f", 0.0595, 0.219, 0.4101]], "relaxed_in": "r²SCAN", "starting_structure": "a measured one from the Crystallography Open Database"}, "ground_state": {"method": "r²SCAN", "program": "our DFT code", "energy_above_hull_meV_per_atom": 2, "magnetic_order": "none"}, "notes_on_the_results": {"notes": ["Aligned by the mean electrostatic potential, HSE06's valence-band top lies 0.60 eV below r²SCAN's, and its conduction-band bottom 0.37 eV above r²SCAN's, whose gap is 4.73 eV with the supercell's settings. Unless it is said below, a deep level stays put while those edges move, so its depth changes by that edge's shift.", "The level (+1/−1) takes more than one electron at once (negative U), and there the charge 0 lies 0.58 eV higher.", "At a charge of +1, it has 1 N at 1.02 Å. At a charge of −1, it has 1 C at 1.11 Å.", "H₂ is taken as no richer than at 1000 K and 1 bar, and all else is at 0 K. Steam and hydrogen's other gaseous compounds are counted only as solids at 0 K, so in a crystal that hydrogen reduces easily the true formation energy is higher. With the Fermi level less than 1.73 eV above the valence-band top its energy is below zero, so it would form until it had pushed the Fermi level back."]}, "run_times": {"this_property": ["Our DFT code, r²SCAN single point (21 atoms, 50 k-points): 9 s on 4 vCPUs (AMD EPYC).", "Our DFT code, HSE06 single point with band energies (21 atoms, 3×3×3 k-mesh, bands at 2 k-points): 35 s on 16 vCPUs (AMD EPYC).", "Our DFT code, r²SCAN single point with band energies (21 atoms, 98 k-points, bands at 4 k-points): 12 s on 4 vCPUs (AMD EPYC).", "Our DFT code, r²SCAN DFPT Γ-point phonons, permittivity and Born charges with their ground state (21 atoms, 50 k-points, further k-points of its own for the field's response): 28 s on 16 vCPUs (AMD EPYC).", "pydefect, finite-size charge corrections, 10 runs: 2 to 3 s each on 4 vCPUs, summing to 27 s.", "Its runs, timed or not, include those on the perfect crystal, and any on an element, but not those behind its hull of competing phases."]}}